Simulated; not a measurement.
{"formula": "CaTiGeO5", "space_group": "C2/c", "property": "point defect", "of": {"defect": "O vacancy", "site": ["O", "4e", 0, 0.0669, 0.25]}, "method": {"name": "HSE06 supercell at one k-point, with the atoms held where r²SCAN left them after a search in PBEsol, and corrected for its size", "program": "VASP 6.6.1, with our DFT code for the band gap and the permittivities, and pydefect 0.10.1 for the correction", "known_error": "Seven anion vacancies' levels were 0.5 eV from measured ones on average."}, "notes": ["In such a compound of Ti, HSE06's gap may be too wide as well as too narrow, and the levels' depths err with it.", "The remaining notes are on the crystal's structure and ground state.", "In a wide-gap oxide of Ti, V, Nb, Ta, Mo or W, the gap in r²SCAN is typically 0 to 15% below the measured edge of absorption, by our tests."], "caution": "Some of these results are doubtful; see the notes after them.", "values": {"host_band_gap_eV": 4.48, "stable_charges": null, "transition_levels": [{"charges": "+2/+1", "above_valence_band_eV": null, "below_conduction_band_eV": null}, {"charges": "+1/0", "above_valence_band_eV": null, "below_conduction_band_eV": null}]}, "structure": {"cell": {"a": 6.67, "b": 8.881, "c": 7.133, "beta": 113.68}, "sites": [["Ca", "4e", 0, 0.3256, 0.25], ["Ti", "4a", 0, 0, 0], ["Ge", "4e", 0, 0.6815, 0.25], ["O", "4e", 0, 0.0669, 0.25], ["O", "8f", 0.1055, 0.2088, 0.6065], ["O", "8f", 0.1902, 0.4424, 0.921]], "relaxed_in": "r²SCAN", "starting_structure": "a calculated one from the Materials Project"}, "ground_state": {"method": "r²SCAN", "program": "our DFT code", "energy_above_hull_meV_per_atom": 0, "magnetic_order": "none"}, "notes_on_the_results": {"notes": ["By its imaginary polar vibration the perfect crystal would distort at 0 K, and these numbers are for the undistorted form.", "Charges from +2 to 0 were calculated, in a supercell of 80 atoms whose images lie 10.0 Å apart. There, at one mean-value k-point, away from Γ, VASP relaxed seven defect structures with PBEsol, and then, with r²SCAN, the best at each charge that the defect held. A relaxation stops, often at its first step in the second functional, once it is predicted to gain under 4 meV more in the first or 8 meV in the second, and that gain is counted. One that runs out of steps may have up to 50 meV left. The size correction (after Kumagai and Oba) uses a static permittivity taken as 16 to over 200 by axis. In our DFT code's perturbation theory with r²SCAN a polar vibration is imaginary, at 90i cm⁻¹, so the crystal has no static permittivity of its own, and that vibration is taken as real and very soft. Of three sites it is on the one that is lowest at a charge of +2, by 0.63 and 1.27 eV in PBEsol. Its other charges were started only there, and on another site its levels may differ.", "VASP then ran HSE06 on two of the defect's structures and on the perfect cell, with the atoms held. Those are the states that were stable in r²SCAN or might become so, and the hybrid hasn't tested any other charge. The valence-band top is the perfect cell's highest level, moved by r²SCAN's step from its k-point to the true top, and the gap of 4.5 eV is HSE06's by our DFT code.", "As the Fermi level rises through the gap, the defect's charge seems to go from +2 to +1, then 0. (+2/+1) isn't settled: at a charge of +1, the study in r²SCAN, with self-interaction taken out, traps its electron, and the hybrid binds it less than that study does, and by under 0.6 eV if at all, on a structure from that study. (+1/0) isn't settled: at a charge of +1, the study in r²SCAN, with self-interaction taken out, traps its electron, and the hybrid binds it less than that study does, and by under 0.6 eV if at all, on a structure from that study. It isn't known whether the defect can turn negative.", "Counting from the valence-band top, the study from r²SCAN's energies, in the same gap, has (+2/+1) at 3.92 eV; (+1/0) not settled. That study's energy at a charge of +1 isn't plain r²SCAN's, whose self-interaction tends to spread a carrier. The trapped electron's energy is taken from its orbital, as calculated in the same structure without that carrier.", "At a charge of +2, its 2 nearest Ti (at first 1.88 Å away) move about 0.25 Å outwards.", "At a charge of +2, HSE06 leaves a force of 0.7 eV/Å, net of any in the perfect cell, on an atom, so that state might gain up to some tenths of an eV by relaxing. With self-interaction taken out, the study in r²SCAN traps an electron 0.56 eV from the conduction-band bottom, at a charge of +1. Methods can differ by half an eV or more on such a carrier, even on one structure.", "These further numbers aren't settled. A state at a charge of +1 isn't counted, since a carrier is bound less than in r²SCAN with its self-interaction taken out. If it is counted, then by HSE06's own states, at +2 and +1, (+2/+1) lies 0.25 eV below the conduction-band bottom."]}, "run_times": {"this_property": ["Our DFT code, r²SCAN single point (16 atoms, 48 k-points): 10 s on 4 vCPUs (AMD EPYC).", "Our DFT code, HSE06 single point with band energies (16 atoms, 30 k-points, bands at 2 k-points): 52 s on 16 vCPUs (AMD EPYC).", "Our DFT code, r²SCAN single point with band energies (16 atoms, 120 k-points, bands at 4 k-points): 18 s on 4 vCPUs (AMD EPYC).", "Our DFT code, r²SCAN DFPT Γ-point phonons, permittivity and Born charges with their ground state (16 atoms, 48 k-points, further k-points of its own for the field's response): 43 s on 16 vCPUs (AMD EPYC).", "pydefect, finite-size charge corrections, 11 runs: 3 to 8 s each on 4 vCPUs, summing to 42 s.", "Its runs, timed or not, include those on the perfect crystal, and the semilocal search for the defect's structures."]}}